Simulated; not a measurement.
{"formula": "NaMnMoF6", "space_group": "P-31c", "property": "Bader charges", "method": {"name": "r²SCAN+U (U = 1.7 eV on Mn and 2.7 eV on Mo), with Bader's analysis of the density", "program": "our DFT code", "known_error": "In our tests on over 100 crystals, our DFT code's and VASP's mean charges of an element differed by 0.01 e in the median, and by about 0.3 e at most, in perchlorates, where our DFT code's match a calculation with all the electrons."}, "notes": ["A Bader charge is not an oxidation state: in a salt it's usually smaller, and in an alloy it also counts how the atoms share the space.", "Our own script averages the atoms' charges, and gives any maximum of the density on a bond between two like atoms of a non-metal or metalloid to those atoms.", "The remaining notes are on the crystal's structure and ground state.", "The gap in r²SCAN+U may be too narrow, but a U on Mo or W can also open a gap in a crystal that is really a metal.", "r²SCAN+U can choose the wrong magnetic order, or give one to a crystal that really has none."], "caution": "The crystal's structure or ground state is in some doubt; see the notes after the results.", "structure": {"cell": {"a": 5.604, "c": 9.162}, "sites": [["Na", "2b", 0, 0, 0], ["Mn", "2c", "1/3", "2/3", 0.25], ["Mo", "2d", "2/3", "1/3", 0.25], ["F", "12i", 0.0078, 0.355, 0.6356]], "relaxed_in": "r²SCAN+U (U = 1.7 eV on Mn and 2.7 eV on Mo)", "starting_structure": "a calculated one from the Alexandria database"}, "values": {"mean_charges_e": {"Na": 0.92, "Mn": 1.65, "Mo": 2.16, "F": -0.79}, "mean_basin_volumes_Å3": {"Na": 8.5, "Mn": 10.4, "Mo": 13.3, "F": 15.4}}, "ground_state": {"method": "r²SCAN+U", "program": "our DFT code", "energy_above_hull_meV_per_atom": 19, "magnetic_order": "ferromagnetic", "kind_of_order_is_decided_in_this_method": false}, "notes_on_the_results": {"notes": ["The remaining notes are on the crystal's structure and ground state.", "The magnetic order is undecided, since the lowest states are too close to rank with confidence.", "The gap depends on the order: in r²SCAN+U and on the same k-points, another state, with opposed spins and no net moment, has a gap that is 0.29 eV wider."]}, "run_times": {"this_property": ["Our DFT code, r²SCAN+U single point with Bader charges (18 atoms, 196 k-points, spin-polarised): 16 s on 16 vCPUs (Intel Xeon)."]}}